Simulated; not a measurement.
{"formula": "CaAl2Si2O8", "space_group": "P2_1", "property": "infrared spectrum", "method": {"name": "r²SCAN, from the harmonic vibrations at Γ and the Born charges", "program": "dft", "known_error": "In our tests of r²SCAN on 200 measured infrared and Raman lines of 41 crystals, half of the frequencies were within 1.6% and nine in ten within 7%, soft ones worst, but no intensity was compared with a measurement."}, "notes": ["By symmetry, the optical modes are 38A + 37B, seen in both Raman and infrared spectra.", "Only a few kinds of bond are examined in naming a mode's motion, so it may also stretch others.", "The lines are at their harmonic, transverse frequencies. Stability away from Γ wasn't calculated. Intensities are areas, averaged over directions and for a mole of the formula as it's written. A relative one has the largest as 100. Brackets give the direction of the field that is absorbed. Only the main shares of the kinetic energy are given.", "The remaining notes are on the crystal's structure and ground state.", "The gap in r²SCAN is typically 20 to 30% too narrow, by our tests."], "structure": {"cell": {"a": 4.85, "b": 8.586, "c": 8.233, "beta": 90.25}, "sites": [["Ca", "2a", 0.1368, 0, 0.2501], ["Al", "2a", 0.1006, 0.6681, 0.4356], ["Al", "2a", 0.3988, 0.3711, 0.0708], ["Si", "2a", 0.0949, 0.6824, 0.0486], ["Si", "2a", 0.3894, 0.3587, 0.4494], ["O", "2a", 0.0023, 0.1725, 0.7655], ["O", "2a", 0.1728, 0.2106, 0.0681], ["O", "2a", 0.1895, 0.2054, 0.442], ["O", "2a", 0.2186, 0.5003, 0.5379], ["O", "2a", 0.2318, 0.5263, 0.9701], ["O", "2a", 0.3046, 0.8309, 0.0418], ["O", "2a", 0.339, 0.8228, 0.4405], ["O", "2a", 0.4758, 0.411, 0.2704]], "relaxed_in": "r²SCAN", "starting_structure": "a calculated one from the Open Quantum Materials Database"}, "values": {"infrared_active_lines": 75, "strongest_line_cm-1": 951, "its_intensity_km_per_mol": 1288, "total_intensity_km_per_mol": 8708, "highest_polar_longitudinal_frequency_cm-1": 1162, "lines": [{"frequency_cm-1": 58, "symmetry": "B (⊥ b)", "relative_intensity": 0, "raman_active": true, "kinetic_energy": "O 63%, Si 18%, Al 18%"}, {"frequency_cm-1": 117, "symmetry": "A (∥ b)", "relative_intensity": 3, "raman_active": true, "kinetic_energy": "Ca 53%, O 42%"}, {"frequency_cm-1": 119, "symmetry": "A (∥ b)", "relative_intensity": 3, "raman_active": true, "kinetic_energy": "O 60%, Ca 27%"}, {"frequency_cm-1": 126, "symmetry": "A (∥ b)", "relative_intensity": 0, "raman_active": true, "kinetic_energy": "O 53%, Si 24%, Al 21%"}, {"frequency_cm-1": 133, "symmetry": "B (⊥ b)", "relative_intensity": 2, "raman_active": true, "kinetic_energy": "Ca 53%, O 36%"}, {"frequency_cm-1": 136, "symmetry": "B (⊥ b)", "relative_intensity": 3, "raman_active": true, "kinetic_energy": "O 63%, Ca 28%"}, {"frequency_cm-1": 155, "symmetry": "A (∥ b)", "relative_intensity": 0, "raman_active": true, "kinetic_energy": "O 66%, Si 16%"}, {"frequency_cm-1": 157, "symmetry": "A (∥ b)", "relative_intensity": 0, "raman_active": true, "kinetic_energy": "O 64%, Al 18%"}, {"frequency_cm-1": 160, "symmetry": "A (∥ b)", "relative_intensity": 0, "raman_active": true, "kinetic_energy": "O 58%, Ca 27%"}, {"frequency_cm-1": 162, "symmetry": "B (⊥ b)", "relative_intensity": 0, "raman_active": true, "kinetic_energy": "O 72%, Ca 23%"}, {"frequency_cm-1": 176, "symmetry": "A (∥ b)", "relative_intensity": 0, "raman_active": true, "kinetic_energy": "O 61%, Si 21%, Al 18%"}, {"frequency_cm-1": 185, "symmetry": "B (⊥ b)", "relative_intensity": 0, "raman_active": true, "kinetic_energy": "O 80%"}, {"frequency_cm-1": 199, "symmetry": "A (∥ b)", "relative_intensity": 0, "raman_active": true, "kinetic_energy": "Ca 44%, O 27%"}, {"frequency_cm-1": 201, "symmetry": "B (⊥ b)", "relative_intensity": 2, "raman_active": true, "kinetic_energy": "O 67%, Ca 17%"}, {"frequency_cm-1": 221, "symmetry": "A (∥ b)", "relative_intensity": 0, "raman_active": true, "kinetic_energy": "O 63%, Ca 22%"}, {"frequency_cm-1": 224, "symmetry": "B (⊥ b)", "relative_intensity": 6, "raman_active": true, "kinetic_energy": "Ca 52%, O 40%"}, {"frequency_cm-1": 228, "symmetry": "B (⊥ b)", "relative_intensity": 6, "raman_active": true, "kinetic_energy": "Ca 46%, O 41%"}, {"frequency_cm-1": 229, "symmetry": "A (∥ b)", "relative_intensity": 0, "raman_active": true, "kinetic_energy": "O 84%"}, {"frequency_cm-1": 251, "symmetry": "B (⊥ b)", "relative_intensity": 0, "raman_active": true, "kinetic_energy": "O 74%, Al 16%"}, {"frequency_cm-1": 261, "symmetry": "A (∥ b)", "relative_intensity": 10, "raman_active": true, "kinetic_energy": "O 58%, Ca 30%"}, {"frequency_cm-1": 285, "symmetry": "A (∥ b)", "relative_intensity": 3, "raman_active": true, "kinetic_energy": "O 77%"}, {"frequency_cm-1": 285, "symmetry": "B (⊥ b)", "relative_intensity": 6, "raman_active": true, "kinetic_energy": "O 75%, Ca 18%"}, {"frequency_cm-1": 297, "symmetry": "B (⊥ b)", "relative_intensity": 0, "raman_active": true, "kinetic_energy": "O 57%, Si 24%, Al 17%"}, {"frequency_cm-1": 298, "symmetry": "A (∥ b)", "relative_intensity": 2, "raman_active": true, "kinetic_energy": "O 50%, Ca 32%"}, {"frequency_cm-1": 303, "symmetry": "B (⊥ b)", "relative_intensity": 2, "raman_active": true, "kinetic_energy": "O 60%, Al 22%"}, {"frequency_cm-1": 306, "symmetry": "A (∥ b)", "relative_intensity": 3, "raman_active": true, "kinetic_energy": "O 66%"}, {"frequency_cm-1": 323, "symmetry": "B (⊥ b)", "relative_intensity": 2, "raman_active": true, "kinetic_energy": "O 59%, Si 20%"}, {"frequency_cm-1": 343, "symmetry": "B (⊥ b)", "relative_intensity": 2, "raman_active": true, "kinetic_energy": "O 59%, Al 35%"}, {"frequency_cm-1": 349, "symmetry": "A (∥ b)", "relative_intensity": 1, "raman_active": true, "kinetic_energy": "O 54%, Al 27%"}, {"frequency_cm-1": 373, "symmetry": "B (⊥ b)", "relative_intensity": 11, "raman_active": true, "kinetic_energy": "O 73%"}, {"frequency_cm-1": 386, "symmetry": "A (∥ b)", "relative_intensity": 1, "raman_active": true, "kinetic_energy": "O 77%, Al 20%"}, {"frequency_cm-1": 394, "symmetry": "B (⊥ b)", "relative_intensity": 5, "raman_active": true, "kinetic_energy": "O 74%, Al 21%"}, {"frequency_cm-1": 396, "symmetry": "A (∥ b)", "relative_intensity": 0, "raman_active": true, "kinetic_energy": "O 73%, Al 17%"}, {"frequency_cm-1": 403, "symmetry": "B (⊥ b)", "relative_intensity": 22, "raman_active": true, "kinetic_energy": "O 71%, Al 22%"}, {"frequency_cm-1": 406, "symmetry": "A (∥ b)", "relative_intensity": 0, "raman_active": true, "kinetic_energy": "O 71%, Si 15%"}, {"frequency_cm-1": 432, "symmetry": "A (∥ b)", "relative_intensity": 4, "raman_active": true, "kinetic_energy": "O 63%, Al 27%"}, {"frequency_cm-1": 440, "symmetry": "B (⊥ b)", "relative_intensity": 4, "raman_active": true, "kinetic_energy": "O 60%, Si 20%, Al 19%"}, {"frequency_cm-1": 449, "symmetry": "A (∥ b)", "relative_intensity": 7, "raman_active": true, "kinetic_energy": "O 62%, Al 28%"}, {"frequency_cm-1": 459, "symmetry": "B (⊥ b)", "relative_intensity": 18, "raman_active": true, "kinetic_energy": "O 49%, Al 30%, Si 19%"}, {"frequency_cm-1": 465, "symmetry": "A (∥ b)", "relative_intensity": 16, "raman_active": true, "kinetic_energy": "O 77%, Si 17%"}, {"frequency_cm-1": 476, "symmetry": "A (∥ b)", "relative_intensity": 0, "raman_active": true, "kinetic_energy": "O 74%, Si 21%"}, {"frequency_cm-1": 478, "symmetry": "B (⊥ b)", "relative_intensity": 8, "raman_active": true, "kinetic_energy": "O 79%, Si 17%"}, {"frequency_cm-1": 493, "symmetry": "B (⊥ b)", "relative_intensity": 3, "raman_active": true, "kinetic_energy": "O 84%"}, {"frequency_cm-1": 510, "symmetry": "A (∥ b)", "relative_intensity": 0, "raman_active": true, "kinetic_energy": "O 85%"}, {"frequency_cm-1": 523, "symmetry": "B (⊥ b)", "relative_intensity": 20, "raman_active": true, "kinetic_energy": "O 78%"}, {"frequency_cm-1": 550, "symmetry": "B (⊥ b)", "relative_intensity": 0, "raman_active": true, "kinetic_energy": "O 71%, Al 15%"}, {"frequency_cm-1": 551, "symmetry": "A (∥ b)", "relative_intensity": 0, "raman_active": true, "kinetic_energy": "O 74%, Al 16%"}, {"frequency_cm-1": 561, "symmetry": "B (⊥ b)", "relative_intensity": 0, "raman_active": true, "kinetic_energy": "O 48%, Al 32%, Si 19%"}, {"frequency_cm-1": 626, "symmetry": "B (⊥ b)", "relative_intensity": 9, "raman_active": true, "kinetic_energy": "Al 43%, O 32%, Si 25%"}, {"frequency_cm-1": 639, "symmetry": "A (∥ b)", "relative_intensity": 11, "raman_active": true, "kinetic_energy": "O 40%, Si 30%, Al 30%"}, {"frequency_cm-1": 644, "symmetry": "A (∥ b)", "relative_intensity": 8, "raman_active": true, "kinetic_energy": "Al 48%, O 30%, Si 21%"}, {"frequency_cm-1": 666, "symmetry": "A (∥ b)", "relative_intensity": 0, "raman_active": true, "kinetic_energy": "Al 48%, O 30%, Si 22%"}, {"frequency_cm-1": 682, "symmetry": "B (⊥ b)", "relative_intensity": 3, "raman_active": true, "kinetic_energy": "Al 40%, Si 32%, O 27%"}, {"frequency_cm-1": 693, "symmetry": "A (∥ b)", "relative_intensity": 4, "raman_active": true, "kinetic_energy": "O 39%, Al 34%, Si 26%"}, {"frequency_cm-1": 710, "symmetry": "B (⊥ b)", "relative_intensity": 6, "raman_active": true, "kinetic_energy": "O 41%, Al 37%, Si 21%"}, {"frequency_cm-1": 720, "symmetry": "A (∥ b)", "relative_intensity": 11, "raman_active": true, "kinetic_energy": "O 39%, Al 32%, Si 29%"}, {"frequency_cm-1": 731, "symmetry": "B (⊥ b)", "relative_intensity": 36, "raman_active": true, "kinetic_energy": "O 46%, Al 32%, Si 22%"}, {"frequency_cm-1": 756, "symmetry": "A (∥ b)", "relative_intensity": 9, "raman_active": true, "kinetic_energy": "Al 39%, O 35%, Si 26%"}, {"frequency_cm-1": 830, "symmetry": "B (⊥ b)", "relative_intensity": 0, "raman_active": true, "kinetic_energy": "O 47%, Al 38%"}, {"frequency_cm-1": 897, "symmetry": "A (∥ b)", "relative_intensity": 59, "raman_active": true, "kinetic_energy": "O 67%, Si 30%", "motion": "stretches Si–O"}, {"frequency_cm-1": 929, "symmetry": "B (⊥ b)", "relative_intensity": 15, "raman_active": true, "kinetic_energy": "O 71%, Si 24%", "motion": "stretches Si–O"}, {"frequency_cm-1": 932, "symmetry": "A (∥ b)", "relative_intensity": 44, "raman_active": true, "kinetic_energy": "O 68%, Si 30%", "motion": "stretches Si–O"}, {"frequency_cm-1": 947, "symmetry": "A (∥ b)", "relative_intensity": 0, "raman_active": true, "kinetic_energy": "O 87%", "motion": "stretches Si–O"}, {"frequency_cm-1": 951, "symmetry": "B (⊥ b)", "relative_intensity": 100, "raman_active": true, "kinetic_energy": "O 70%, Si 27%", "motion": "stretches Si–O"}, {"frequency_cm-1": 956, "symmetry": "A (∥ b)", "relative_intensity": 10, "raman_active": true, "kinetic_energy": "O 71%, Si 26%", "motion": "stretches Si–O"}, {"frequency_cm-1": 963, "symmetry": "A (∥ b)", "relative_intensity": 8, "raman_active": true, "kinetic_energy": "O 77%, Si 21%", "motion": "stretches Si–O"}, {"frequency_cm-1": 965, "symmetry": "B (⊥ b)", "relative_intensity": 48, "raman_active": true, "kinetic_energy": "O 76%, Si 19%", "motion": "stretches Si–O"}, {"frequency_cm-1": 983, "symmetry": "B (⊥ b)", "relative_intensity": 1, "raman_active": true, "kinetic_energy": "O 70%, Si 27%", "motion": "stretches Si–O"}, {"frequency_cm-1": 987, "symmetry": "A (∥ b)", "relative_intensity": 2, "raman_active": true, "kinetic_energy": "O 84%", "motion": "stretches Si–O"}, {"frequency_cm-1": 1002, "symmetry": "B (⊥ b)", "relative_intensity": 12, "raman_active": true, "kinetic_energy": "O 76%, Si 17%", "motion": "stretches Si–O"}, {"frequency_cm-1": 1022, "symmetry": "B (⊥ b)", "relative_intensity": 9, "raman_active": true, "kinetic_energy": "O 72%, Si 22%", "motion": "stretches Si–O"}, {"frequency_cm-1": 1055, "symmetry": "A (∥ b)", "relative_intensity": 1, "raman_active": true, "kinetic_energy": "O 75%, Si 22%", "motion": "stretches Si–O"}, {"frequency_cm-1": 1072, "symmetry": "B (⊥ b)", "relative_intensity": 79, "raman_active": true, "kinetic_energy": "O 74%, Si 23%", "motion": "stretches Si–O"}, {"frequency_cm-1": 1096, "symmetry": "B (⊥ b)", "relative_intensity": 7, "raman_active": true, "kinetic_energy": "O 70%, Si 29%", "motion": "stretches Si–O"}, {"frequency_cm-1": 1120, "symmetry": "A (∥ b)", "relative_intensity": 0, "raman_active": true, "kinetic_energy": "O 72%, Si 23%", "motion": "stretches Si–O"}]}, "ground_state": {"method": "r²SCAN", "program": "dft", "energy_above_hull_meV_per_atom": 4, "magnetic_order": "none"}, "notes_on_the_results": {"notes": ["The Born charges, as means over directions and each element's atoms, are 2.38 for Ca, 2.67 for Al, 3.05 for Si and −1.73 for O. A line's dipole needn't follow from the mean Born charges, since their principal values run from −2.59 to −1.12 for O."]}, "run_times": {"this_property": ["r²SCAN DFPT Γ-point phonons, permittivity and Born charges with their ground state (26 atoms, 36 k-points, further k-points of its own for the field's response): 98 s on 16 vCPUs (Intel Xeon)."]}}